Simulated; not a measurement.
{"formula": "PtSn", "space_group": "P6_3/mmc", "property": "optical response and colour of a metal", "method": {"name": "r²SCAN", "program": "dft", "known_error": "In our tests on 21 metals, its reflectance near 633 nm missed the measured one by 4 percentage points in the median, but by 19 to 28 in copper, TiN and AuAl₂, and in an earlier test by 38 in VN."}, "notes": ["The spectrum is that of independent particles, without local fields or spin–orbit coupling. The free electrons' damping isn't calculated, but taken as 0.1 eV. The transitions between bands are smeared by 0.1 eV, and their lifetimes, which would smooth peaks and dips, are left out.", "The lowest plasmon is taken as the first energy at which ε₁ rises through zero with an ε₂ under 2, or under 5 if that zero is sharp. The strongest peak of energy loss can lie far higher. Over 8 eV ε₁ often grazes zero, so the plasmon can be many eV wide, and another zero could have counted. Its energy hasn't been tested against measurement."], "structure": {"cell": {"a": 4.138, "c": 5.475}, "sites": [["Pt", "2a", 0, 0, 0], ["Sn", "2c", "1/3", "2/3", 0.25]], "relaxed_in": "r²SCAN", "starting_structure": "a measured one from the Crystallography Open Database"}, "values": {"unscreened_plasma_energy_of_free_electrons_eV": 7.44, "least_unscreened_plasma_energy_over_polarisations_eV": 5.89, "polarisation_of_plasmon_and_onset": "across c", "lowest_plasmon_eV": 15.0, "interband_onset_eV": null, "reflectance_percent": {"450 nm": 60, "550 nm": 57, "633 nm": 60, "650 nm": 59}, "permittivity_at_633_nm": {"ε1": -8.3, "ε2": 12}, "dip_in_reflectance": {"wavelength_nm": 520, "reflectance_percent": 56}, "interband_ε2": {"0.5 eV": 7.4, "0.75 eV": 9.4, "1 eV": 12, "1.25 eV": 17, "1.5 eV": 22, "2 eV": 11, "3 eV": 9.2, "5 eV": 9.1}, "plasmonic_quality_−ε1/ε2_at_633_nm": 0.71, "colour_CIELAB": {"L*": 80, "a*": 3, "b*": -1, "C*": 3}, "sunlight_absorbed_by_an_opaque_piece_percent": 34, "daylight_through_a_10_nm_film_percent": 29, "width_of_hyperbolic_range_eV": 0.37, "absorption_of_a_small_sphere_in_water_um2_per_um3": {"400 to 700 nm": 17, "700 to 1350 nm": 7.5}, "mean_interband_ε2_from_800_to_2500_nm": 14}, "ground_state": {"method": "r²SCAN", "program": "dft", "energy_above_hull_meV_per_atom": 0, "magnetic_order": "none"}, "notes_on_the_results": {"notes": ["A reflectance is a flat surface's at normal incidence, and the colour is that of its mirror reflection in daylight. They and ε are means over polarisations. The film is free-standing, and the sunlight is AM1.5G. The sphere is far smaller than the wavelength, and a value for a range is a mean over photon energy. The dip is the lowest clear local minimum from 390 to 750 nm, and its place is only rough.", "The crystal is so anisotropic that the film is calculated from the whole tensor of ε, and not from its mean. The film's value is the daylight that passes through flat grains which are much wider than the wavelength, averaged over all their orientations, for unpolarised light that falls face on. A single crystal 10 nm thick would pass 24 to 34%, depending on its orientation. A film whose grains are far smaller than its thickness would pass 30%, by Bruggeman's effective medium. We haven't tested either model of the grains against a measured film, and grains of a size between them can give a value outside both.", "The free electrons' plasma energy is 7.44 eV (8.1 across c and 5.9 along c). The plasmon is given for light polarised across c, where the crystal conducts best. That polarisation's ε₁ first rises through zero at 5.48 eV, but with an ε₂ of 6.3 that is too damped to count as a plasmon. The lowest zero that is sharp, or has little loss, is the plasmon at 15.00 eV. By axis, the lowest plasmons are: none under 8 eV (a zero at 5.48 eV is too damped) across c and 1.57 eV along c.", "Up to 8 eV, the mean ε₂ of the transitions between bands has a local peak of 22 at 1.4 eV. For light polarised across c, the ε₂ of the transitions between bands is already over 1 at 0.3 eV, the lowest energy that is looked at, so no onset is given. A clear window, in which it stays under 1 just above the plasmon, is looked for only where the plasmon lies under 5 eV.", "At 633 nm, by axis, ε is −17 + 15i across c and 8.8 + 5.2i along c. Depending on the polarisation, it reflects 75% across c and 29% along c, a contrast of 46 points.", "Between 0.5 and 5 eV, a small sphere of it in water absorbs with its most prominent peak at 1.47 eV, where its cross-section for each volume is 22 μm² per μm³ and ε is −3.4 + 2.7i for the polarisation that absorbs most. By 5 eV that cross-section has risen further, to 63. The sphere's plasmon needs ε₁ near −3.5 and a small ε₂.", "From 1.73 eV to 2.10 eV the crystal is hyperbolic: ε₁ is negative for one polarisation and positive for another, and in both larger in size than ε₂. The loss matters least at 1.92 eV, where ε is −18 + 16i across c and 8.0 + 4.6i along c. Its lower end is set by the negative ε₁, where ε is −22 + 23i across c. Its upper end is set by the negative ε₁, where ε is −13 + 13i across c."]}, "run_times": {"this_property": ["r²SCAN single point with independent-particle optics (4 atoms, 968 k-points, 34 empty bands): 9.6 min on 4 vCPUs (Intel Xeon)."]}}